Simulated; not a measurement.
{"material": "VRh on diamond(111)", "family": "contacts to diamond", "design": {"semiconductor": "diamond", "face": "(111)", "contact": "VRh", "termination": null}, "name": "VRh on diamond(111)", "semiconductor": "diamond", "semiconductor_face": "(111)", "contact": "VRh", "contact_structure": "relaxed from COD 1523175", "contact_space_group": "P4/mmm", "spin": "none, so any magnetic order is left out", "terminating_element": null, "segregated_element": null, "method": "Periodic cells of alternating semiconductor and contact, each with two interfaces and its own orientation of the contact, which takes the strain. The learned potential PET-MAD chose each cell's endings and arrangement. Our DFT code then relaxed all but the semiconductor's middle in r²SCAN (PAW, 480 eV). A barrier joins r²SCAN's Fermi level to the bulk's HSE06 band edges through the electrostatic potential in that middle, with spin–orbit coupling in the valence edge. It and the interface energy are means of the cell's two interfaces. The interface energy is against the bulk semiconductor and the strained contact, whose strain energy is the learned potential's, at the chemical potentials given, which are in the middle of any range that is left free, and against the pure element for any added atoms. That with no reservoir has each cell at the potentials that favour it least, of those that the two crystals allow. A relaxation has settled once its forces are under 0.12 eV/Å and the next step promises under 0.03 eV, or once they are under 0.35 eV/Å and two steps have gained under 0.03 eV.", "check_against_measurements": {"summary": "This method failed its comparison with measurements on such contacts. Against published hole barriers of 38 contacts on bare or terminated diamond, it was 0.62 eV off (root mean square), and 0.31 eV too high on average. The difference between two contacts or terminations was 0.66 eV off, which ties with the 0.67 eV of predicting none. Compounds and interface energies are unchecked. That comparison came before terminated faces were made to keep their order, and a rerun of most of those cases was no better. The calculated gap is 5.30 eV, against a measured 5.47 (as quoted by Baumann and Nemanich, Journal of Applied Physics 83, 2072, 1998). So these values are this method's, and aren't known to be a real contact's.", "properties": {}}, "notes": ["every interface is clean and at 0 K; the search lets the outer 3 to 4 Å of each crystal mix, which for a reactive metal can take up most or all of the contact, as that may be only 11 Å thick", "the search is short and can miss the lowest arrangement, and the barriers have no image lowering or band bending", "the k-mesh is shifted to leave out the zone's centre, so states at a band's very edge aren't sampled; a negative barrier means that the Fermi level lies in the band, and its size is rough", "VASP supplied the band edges' small steps from the k-mesh to the true extrema, and the spin–orbit shift"], "electron_barrier_eV": 3.88, "hole_barrier_eV": 1.42, "hse06_band_gap_eV": 5.3, "interface_energy_J_per_m2": 3.28, "interface_energy_with_no_reservoir_J_per_m2": 3.69, "values_are": "means over the cells", "cells_without_a_result": 0, "barrier_standard_error_eV": 0.1, "barrier_standard_error_is": "from the 0.14 eV by which such a contact's cells usually scatter", "chemical_potentials_against_the_elements_eV": {"C": 0.0, "V": -0.4, "Rh": -0.4}, "cells": [{"contact_face": "(100)", "contact_strains_percent": [3.2, -2.9], "area_angstrom2": 49.4, "formula": "C182Rh25V30", "electron_barrier_eV": 3.86, "hole_barrier_eV": 1.43, "interface_energy_J_per_m2": 3.22, "k_mesh": [4, 4, 1], "largest_force_eV_per_angstrom": 0.305, "relaxation_settled": true, "thickest_mixed_layer_angstrom": 0.0, "contact_atoms": 55, "contact_atoms_over_3.6_angstrom_from_the_semiconductors": 32, "structure_from_the_learned_potential": {"lattice_angstrom": [[-1.259, 6.541, 0.0], [-7.553, 0.0, 0.0], [-0.607, -1.148, 36.259]], "species": ["V", "V", "V", "V", "V", "Rh", "Rh", "Rh", "Rh", "Rh", "V", "V", "V", "V", "V", "C", "C", "C", "C", "C", "C", "C", "C", "C", "C", "C", "C", "C", "C", "C", "C", "C", "C", "C", "C", "C", "C", "C", "C", "C", "C", "C", "C", "C", "C", "C", "C", "C", "C", "C", "C", "C", "C", "C", "C", "C", "C", "C", "C", "C", "C", "C", "C", "C", "C", "C", "C", "C", "C", "C", "C", "C", "C", "C", "C", "C", "C", "C", "C", "C", "C", "C", "C", "C", "C", "C", "C", "C", "C", "C", "C", "C", "C", "C", "C", "C", "C", "C", "C", "C", "C", "C", "C", "C", "C", "C", "C", "C", "C", "C", "C", "C", "C", "C", "C", "C", "C", "C", "C", "C", "C", "C", "C", "C", "C", "C", "C", "C", "C", "C", "C", "C", "C", "C", "C", "C", "C", "C", "C", "C", "C", "C", "C", "C", "C", "C", "C", "C", "C", "C", "C", "C", "C", "C", "C", "C", "C", "C", "C", "C", "C", "C", "C", "C", "C", "C", "C", "C", "C", "C", "C", "C", "C", "C", "C", "C", "C", "C", "C", "C", "C", "C", "C", "C", "C", "C", "C", "C", "C", "C", "C", "C", "C", "C", "C", "C", "C", "V", "V", "V", "V", "V", "Rh", "Rh", "Rh", "Rh", "Rh", "V", "V", "V", "V", "V", "Rh", "Rh", "Rh", "Rh", "Rh", "V", "V", "V", "V", "V", "Rh", "Rh", "Rh", "Rh", "Rh", "V", "V", "V", "V", "V", "Rh", "Rh", "Rh", "Rh", "Rh"], "cartesian_positions_angstrom": [[-7.213, 4.811, -13.242], [-0.68, 2.006, -13.078], [-4.887, 1.104, -13.064], [-3.982, 3.586, -12.838], [-2.921, 6.031, -12.749], [-6.316, 3.023, -11.645], [-6.806, 0.112, -11.659], [-1.643, 3.969, -11.591], [-5.348, 5.668, -11.581], [-2.773, 1.522, -11.519], [-4.146, 3.728, -10.315], [-2.747, 5.955, -10.255], [-0.443, 1.813, -10.207], [-7.307, 4.881, -10.128], [-5.043, 1.282, -10.108], [-2.315, 2.8, -10.002], [-3.766, 5.089, -8.493], [-2.487, 2.897, -8.488], [-1.257, 0.723, -8.472], [-7.562, 2.933, -8.454], [-1.241, 5.101, -8.466], [-5.018, 2.888, -8.469], [-6.275, 0.739, -8.449], [-3.794, 0.727, -8.458], [-6.276, 5.075, -8.419], [-5.032, 5.815, -8.002], [-2.495, 5.809, -7.991], [-3.757, 3.632, -7.986], [-7.54, 1.461, -7.981], [-7.542, 5.827, -7.975], [-6.286, 3.616, -7.976], [-2.526, 1.439, -7.983], [-1.251, 3.654, -7.96], [-5.024, 1.456, -7.934], [-5.027, 5.814, -6.42], [-7.551, 5.804, -6.402], [-3.773, 3.644, -6.416], [-6.292, 3.625, -6.408], [-7.56, 1.452, -6.401], [-2.518, 5.816, -6.412], [-2.518, 1.454, -6.42], [-1.252, 3.638, -6.411], [-5.042, 1.456, -6.388], [-3.779, 6.54, -5.91], [-1.26, 2.184, -5.901], [-8.807, 6.538, -5.91], [-2.512, 4.362, -5.9], [-5.042, 4.36, -5.9], [-7.546, 4.354, -5.895], [-3.772, 2.18, -5.906], [-6.302, 2.173, -5.903], [-6.292, 6.54, -5.907], [-2.521, 0.007, -4.364], [-2.524, 4.363, -4.354], [-1.259, 2.182, -4.352], [-1.254, 6.543, -4.364], [-7.554, 4.362, -4.353], [-3.78, 2.184, -4.359], [-5.031, 4.367, -4.354], [-6.296, 2.18, -4.355], [-6.292, 6.546, -4.364], [-5.038, 2.911, -3.844], [-6.292, 5.093, -3.844], [-6.296, 0.73, -3.847], [-2.516, 2.909, -3.847], [-3.776, 5.101, -3.844], [-3.773, 0.73, -3.848], [-7.552, 2.905, -3.851], [-1.269, 5.09, -3.846], [-1.257, 0.732, -3.845], [-5.036, 2.907, -2.313], [-6.294, 5.088, -2.313], [-6.294, 0.727, -2.313], [-2.518, 2.907, -2.313], [-3.777, 5.088, -2.313], [-3.777, 0.727, -2.313], [-7.553, 2.907, -2.313], [-1.259, 5.088, -2.313], [-1.259, 0.727, -2.313], [-3.777, 3.634, -1.799], [-5.036, 5.814, -1.799], [-5.036, 1.454, -1.799], [-1.259, 3.634, -1.799], [-2.518, 5.814, -1.799], [-2.518, 1.454, -1.799], [-6.294, 3.634, -1.799], [-7.553, 5.814, -1.799], [-7.553, 1.454, -1.799], [-3.777, 3.634, -0.257], [-5.036, 5.814, -0.257], [-5.036, 1.454, -0.257], [-1.259, 3.634, -0.257], [-2.518, 5.814, -0.257], [-2.518, 1.454, -0.257], [-6.294, 3.634, -0.257], [-7.553, 5.814, -0.257], [-7.553, 1.454, -0.257], [-2.518, 4.361, 0.257], [-3.777, 6.541, 0.257], [-3.777, 2.18, 0.257], [-7.553, 4.361, 0.257], [-1.259, 6.541, 0.257], [-1.259, 2.18, 0.257], [-5.036, 4.361, 0.257], [-6.294, 6.541, 0.257], [-6.294, 2.18, 0.257], [-2.518, 4.361, 1.799], [-3.777, 6.541, 1.799], [-3.777, 2.18, 1.799], [-7.553, 4.361, 1.799], [-1.259, 6.541, 1.799], [-1.259, 2.18, 1.799], [-5.036, 4.361, 1.799], [-6.294, 6.541, 1.799], [-6.294, 2.18, 1.799], [-1.259, 5.088, 2.313], [-1.259, 0.727, 2.313], [-2.518, 2.907, 2.313], [-6.294, 5.088, 2.313], [-6.294, 0.727, 2.313], [-7.553, 2.907, 2.313], [-3.777, 5.088, 2.313], [-3.777, 0.727, 2.313], [-5.036, 2.907, 2.313], [-1.258, 5.089, 3.851], [-1.26, 0.726, 3.85], [-2.519, 2.904, 3.852], [-6.298, 5.085, 3.847], [-6.292, 0.734, 3.85], [-7.551, 2.911, 3.849], [-3.775, 5.088, 3.847], [-3.777, 0.724, 3.85], [-5.035, 2.903, 3.85], [-7.556, 1.454, 4.364], [-5.033, 1.45, 4.364], [-7.555, 5.819, 4.361], [-6.292, 3.635, 4.367], [-3.778, 3.635, 4.363], [-2.517, 1.448, 4.357], [-1.259, 3.635, 4.356], [-2.518, 5.816, 4.361], [-5.036, 5.81, 4.36], [-7.548, 1.455, 5.904], [-7.555, 5.818, 5.901], [-3.777, 3.63, 5.903], [-6.293, 3.638, 5.906], [-5.035, 1.448, 5.901], [-2.518, 1.457, 5.896], [-1.256, 3.64, 5.897], [-2.514, 5.808, 5.899], [-5.032, 5.811, 5.896], [-5.031, 4.361, 6.413], [-6.289, 2.182, 6.42], [-5.031, -0.008, 6.412], [-7.554, 4.368, 6.416], [-2.517, 4.357, 6.41], [-1.259, 2.182, 6.408], [-0.006, 0.003, 6.411], [-3.777, 2.177, 6.414], [-2.514, -0.001, 6.401], [-6.288, 2.182, 7.961], [-2.516, 4.353, 7.954], [-7.553, 4.367, 7.954], [-5.036, 0.0, 7.955], [-5.034, 4.36, 7.953], [-3.778, 2.179, 7.959], [-2.516, -0.002, 7.947], [0.002, -0.001, 7.96], [-1.258, 2.178, 7.95], [-7.553, 2.91, 8.444], [-6.288, 5.086, 8.461], [-1.262, 0.725, 8.458], [-6.295, 0.732, 8.463], [-5.03, 2.908, 8.466], [-3.772, 5.087, 8.454], [-1.266, 5.089, 8.469], [-3.771, 0.719, 8.462], [-2.517, 2.903, 8.465], [-1.277, 0.73, 10.024], [-7.557, 2.896, 9.999], [-6.289, 5.071, 10.035], [-3.789, 0.714, 10.029], [-1.257, 5.097, 10.049], [-3.794, 5.097, 10.03], [-2.516, 2.934, 10.034], [-6.306, 0.724, 10.042], [-5.044, 2.895, 10.048], [-1.248, 3.641, 10.481], [-7.576, 1.46, 10.5], [-7.541, 5.8, 10.498], [-6.301, 3.614, 10.498], [-2.526, 5.824, 10.523], [-5.039, 5.807, 10.525], [-5.038, 1.431, 10.529], [-3.786, 3.641, 10.527], [-2.552, 1.481, 10.55], [-2.807, 1.642, 12.07], [-7.578, 3.421, 12.143], [-1.029, 0.705, 12.231], [-5.546, 0.03, 12.261], [-3.656, 5.026, 12.251], [-4.642, 2.622, 12.345], [-2.224, 2.916, 13.59], [-1.118, 5.479, 13.636], [-3.401, 0.462, 13.627], [-6.803, 1.766, 13.737], [-5.944, 4.53, 13.685], [-3.525, 4.887, 14.768], [-4.554, 2.452, 14.918], [-5.505, -0.093, 15.192], [-1.262, 0.899, 15.043], [-7.822, 3.681, 15.284], [-6.708, 1.724, 16.444], [-2.425, 3.03, 16.359], [-5.609, 4.293, 16.405], [-1.456, 5.661, 16.4], [-3.331, 0.357, 16.371], [-7.815, 3.742, 17.913], [-3.533, 4.986, 17.606], [-6.818, 6.142, 17.869], [-1.255, 1.286, 17.834], [-4.555, 2.156, 17.649], [-6.604, 1.664, 19.158], [-2.642, 3.105, 19.153], [-5.435, 4.187, 19.159], [-1.604, 5.728, 19.147], [-3.279, 0.314, 19.162], [-7.822, 3.711, 20.375], [-3.531, 5.009, 20.736], [-6.816, 6.133, 20.39], [-1.257, 1.258, 20.505], [-4.561, 2.185, 20.653], [-6.682, 1.707, 21.881], [-2.438, 3.024, 21.932], [-5.649, 4.31, 21.921], [-1.396, 5.638, 21.881], [-3.397, 0.37, 21.963]]}, "structure_relaxed_in_r2scan": {"lattice_angstrom": [[-1.259, 6.541, 0.0], [-7.553, 0.0, 0.0], [-0.556, -1.404, 36.336]], "species": ["V", "V", "V", "V", "V", "Rh", "Rh", "Rh", "Rh", "Rh", "V", "V", "V", "V", "V", "C", "C", "C", "C", "C", "C", "C", "C", "C", "C", "C", "C", "C", "C", "C", "C", "C", "C", "C", "C", "C", "C", "C", "C", "C", "C", "C", "C", "C", "C", "C", "C", "C", "C", "C", "C", "C", "C", "C", "C", "C", "C", "C", "C", "C", "C", "C", "C", "C", "C", "C", "C", "C", "C", "C", "C", "C", "C", "C", "C", "C", "C", "C", "C", "C", "C", "C", "C", "C", "C", "C", "C", "C", "C", "C", "C", "C", "C", "C", "C", "C", "C", "C", "C", "C", "C", "C", "C", "C", "C", "C", "C", "C", "C", "C", "C", "C", "C", "C", "C", "C", "C", "C", "C", "C", "C", "C", "C", "C", "C", "C", "C", "C", "C", "C", "C", "C", "C", "C", "C", "C", "C", "C", "C", "C", "C", "C", "C", "C", "C", "C", "C", "C", "C", "C", "C", "C", "C", "C", "C", "C", "C", "C", "C", "C", "C", "C", "C", "C", "C", "C", "C", "C", "C", "C", "C", "C", "C", "C", "C", "C", "C", "C", "C", "C", "C", "C", "C", "C", "C", "C", "C", "C", "C", "C", "C", "C", "C", "C", "C", "C", "C", "V", "V", "V", "V", "V", "Rh", "Rh", "Rh", "Rh", "Rh", "V", "V", "V", "V", "V", "Rh", "Rh", "Rh", "Rh", "Rh", "V", "V", "V", "V", "V", "Rh", "Rh", "Rh", "Rh", "Rh", "V", "V", "V", "V", "V", "Rh", "Rh", "Rh", "Rh", "Rh"], "cartesian_positions_angstrom": [[-7.292, 4.941, -13.161], [-0.775, 2.085, -13.16], [-4.944, 1.404, -13.065], [-4.024, 3.801, -12.97], [-2.988, 6.178, -12.855], [-6.408, 3.165, -11.677], [-6.883, 0.309, -11.73], [-1.662, 4.143, -11.575], [-5.37, 5.819, -11.62], [-2.844, 1.713, -11.615], [-4.204, 3.752, -10.438], [-3.038, 6.112, -10.39], [-0.51, 2.003, -10.258], [-7.519, 5.338, -10.043], [-4.968, 1.351, -10.12], [-2.339, 2.896, -10.017], [-3.785, 5.093, -8.521], [-2.495, 2.918, -8.492], [-1.271, 0.743, -8.506], [-7.564, 2.932, -8.466], [-1.255, 5.108, -8.437], [-5.018, 2.91, -8.491], [-6.292, 0.732, -8.463], [-3.789, 0.739, -8.465], [-6.28, 5.089, -8.449], [-5.038, 5.828, -8.016], [-2.518, 5.827, -8.012], [-3.765, 3.644, -7.99], [-7.554, 1.47, -8.001], [-7.548, 5.835, -7.944], [-6.289, 3.634, -8.018], [-2.526, 1.461, -7.991], [-1.254, 3.656, -7.958], [-5.034, 1.463, -7.961], [-5.031, 5.818, -6.429], [-7.549, 5.815, -6.395], [-3.776, 3.648, -6.427], [-6.292, 3.628, -6.434], [-7.562, 1.458, -6.423], [-2.523, 5.823, -6.426], [-2.522, 1.461, -6.423], [-1.262, 3.651, -6.412], [-5.041, 1.458, -6.404], [-3.778, 6.548, -5.918], [-1.264, 2.192, -5.917], [-8.816, 6.549, -5.918], [-2.522, 4.372, -5.911], [-5.04, 4.364, -5.924], [-7.546, 4.36, -5.906], [-3.781, 2.193, -5.922], [-6.301, 2.184, -5.914], [-6.289, 6.544, -5.908], [-2.521, 0.003, -4.368], [-2.525, 4.362, -4.366], [-1.26, 2.176, -4.369], [-1.258, 6.537, -4.369], [-7.551, 4.364, -4.362], [-3.78, 2.186, -4.375], [-5.034, 4.361, -4.375], [-6.298, 2.182, -4.366], [-6.295, 6.542, -4.363], [-5.038, 2.91, -3.857], [-6.29, 5.088, -3.854], [-6.297, 0.73, -3.857], [-2.52, 2.905, -3.857], [-3.78, 5.091, -3.855], [-3.78, 0.734, -3.857], [-7.556, 2.91, -3.856], [-1.264, 5.086, -3.855], [-1.257, 0.722, -3.856], [-5.036, 2.907, -2.313], [-6.294, 5.088, -2.313], [-6.294, 0.727, -2.313], [-2.518, 2.907, -2.313], [-3.777, 5.088, -2.313], [-3.777, 0.727, -2.313], [-7.553, 2.907, -2.313], [-1.259, 5.088, -2.313], [-1.259, 0.727, -2.313], [-3.777, 3.634, -1.799], [-5.036, 5.814, -1.799], [-5.036, 1.454, -1.799], [-1.259, 3.634, -1.799], [-2.518, 5.814, -1.799], [-2.518, 1.454, -1.799], [-6.294, 3.634, -1.799], [-7.553, 5.814, -1.799], [-7.553, 1.454, -1.799], [-3.777, 3.634, -0.257], [-5.036, 5.814, -0.257], [-5.036, 1.454, -0.257], [-1.259, 3.634, -0.257], [-2.518, 5.814, -0.257], [-2.518, 1.454, -0.257], [-6.294, 3.634, -0.257], [-7.553, 5.814, -0.257], [-7.553, 1.454, -0.257], [-2.518, 4.361, 0.257], [-3.777, 6.541, 0.257], [-3.777, 2.18, 0.257], [-7.553, 4.361, 0.257], [-1.259, 6.541, 0.257], [-1.259, 2.18, 0.257], [-5.036, 4.361, 0.257], [-6.294, 6.541, 0.257], [-6.294, 2.18, 0.257], [-2.518, 4.361, 1.799], [-3.777, 6.541, 1.799], [-3.777, 2.18, 1.799], [-7.553, 4.361, 1.799], [-1.259, 6.541, 1.799], [-1.259, 2.18, 1.799], [-5.036, 4.361, 1.799], [-6.294, 6.541, 1.799], [-6.294, 2.18, 1.799], [-1.259, 5.088, 2.313], [-1.259, 0.727, 2.313], [-2.518, 2.907, 2.313], [-6.294, 5.088, 2.313], [-6.294, 0.727, 2.313], [-7.553, 2.907, 2.313], [-3.777, 5.088, 2.313], [-3.777, 0.727, 2.313], [-5.036, 2.907, 2.313], [-1.256, 5.086, 3.856], [-1.256, 0.724, 3.855], [-2.517, 2.907, 3.855], [-6.291, 5.088, 3.855], [-6.291, 0.727, 3.855], [-7.55, 2.904, 3.855], [-3.775, 5.09, 3.855], [-3.777, 0.727, 3.855], [-5.031, 2.908, 3.856], [-7.55, 1.451, 4.37], [-5.034, 1.455, 4.369], [-7.551, 5.815, 4.366], [-6.292, 3.634, 4.364], [-3.772, 3.636, 4.368], [-2.516, 1.452, 4.365], [-1.256, 3.631, 4.365], [-2.514, 5.812, 4.37], [-5.034, 5.815, 4.372], [-7.553, 1.452, 5.913], [-7.553, 5.811, 5.91], [-3.772, 3.636, 5.911], [-6.291, 3.63, 5.907], [-5.029, 1.452, 5.912], [-2.516, 1.458, 5.908], [-1.258, 3.631, 5.907], [-2.516, 5.817, 5.913], [-5.031, 5.815, 5.916], [-5.033, 4.357, 6.422], [-6.291, 2.176, 6.419], [-5.036, -0.002, 6.422], [-7.551, 4.356, 6.42], [-2.512, 4.363, 6.422], [-1.258, 2.181, 6.424], [0.003, -0.0, 6.424], [-3.773, 2.184, 6.425], [-2.514, 0.004, 6.42], [-6.292, 2.174, 7.968], [-2.516, 4.367, 7.972], [-7.555, 4.364, 7.966], [-5.036, -0.008, 7.969], [-5.03, 4.356, 7.97], [-3.772, 2.177, 7.972], [-2.523, 0.005, 7.965], [0.001, -0.001, 7.973], [-1.266, 2.182, 7.969], [-7.554, 2.908, 8.453], [-6.289, 5.077, 8.469], [-1.266, 0.729, 8.465], [-6.294, 0.724, 8.48], [-5.031, 2.897, 8.47], [-3.773, 5.092, 8.468], [-1.257, 5.094, 8.484], [-3.781, 0.723, 8.478], [-2.519, 2.915, 8.482], [-1.27, 0.731, 10.021], [-7.563, 2.89, 10.011], [-6.282, 5.076, 10.034], [-3.787, 0.715, 10.037], [-1.257, 5.09, 10.065], [-3.79, 5.09, 10.032], [-2.526, 2.924, 10.049], [-6.301, 0.722, 10.062], [-5.048, 2.895, 10.048], [-1.27, 3.643, 10.499], [-7.576, 1.452, 10.514], [-7.534, 5.796, 10.527], [-6.293, 3.619, 10.502], [-2.515, 5.824, 10.533], [-5.037, 5.809, 10.536], [-5.031, 1.434, 10.551], [-3.789, 3.632, 10.543], [-2.56, 1.478, 10.56], [-2.764, 1.623, 12.09], [-7.602, 3.468, 12.13], [-1.024, 0.622, 12.275], [-5.517, -0.022, 12.351], [-3.718, 5.084, 12.235], [-4.561, 2.599, 12.401], [-2.14, 2.879, 13.655], [-1.111, 5.489, 13.671], [-3.332, 0.449, 13.703], [-6.814, 1.828, 13.756], [-5.966, 4.51, 13.731], [-3.566, 4.754, 14.683], [-4.58, 2.303, 14.978], [-5.457, -0.109, 15.277], [-1.213, 0.898, 14.996], [-7.818, 3.778, 15.399], [-6.775, 1.706, 16.484], [-2.454, 2.967, 16.425], [-5.563, 4.2, 16.444], [-1.623, 5.65, 16.442], [-3.213, 0.252, 16.431], [-7.823, 3.766, 17.904], [-3.577, 4.825, 17.738], [-6.829, 6.14, 17.826], [-1.262, 1.241, 17.921], [-4.595, 1.96, 17.721], [-6.684, 1.621, 19.193], [-2.648, 2.995, 19.227], [-5.485, 4.108, 19.219], [-1.665, 5.633, 19.19], [-3.232, 0.174, 19.207], [-7.858, 3.644, 20.292], [-3.544, 4.864, 20.92], [-6.793, 6.163, 20.344], [-1.298, 1.055, 20.591], [-4.623, 2.138, 20.7], [-6.792, 1.677, 21.909], [-2.35, 2.886, 21.995], [-5.849, 4.326, 21.946], [-1.244, 5.503, 21.89], [-3.451, 0.298, 21.965]]}}, {"contact_face": "(100)", "contact_strains_percent": [1.7, -4.2], "area_angstrom2": 38.4, "formula": "C140Rh16V22", "electron_barrier_eV": 3.9, "hole_barrier_eV": 1.4, "interface_energy_J_per_m2": 3.34, "k_mesh": [6, 4, 1], "largest_force_eV_per_angstrom": 0.092, "relaxation_settled": true, "thickest_mixed_layer_angstrom": 0.0, "contact_atoms": 38, "contact_atoms_over_3.6_angstrom_from_the_semiconductors": 26, "structure_from_the_learned_potential": {"lattice_angstrom": [[0.0, 4.361, 0.0], [-8.812, -2.18, 0.0], [0.126, 1.258, 34.291]], "species": ["V", "V", "V", "V", "Rh", "Rh", "Rh", "Rh", "V", "V", "V", "V", "V", "C", "C", "C", "C", "C", "C", "C", "C", "C", "C", "C", "C", "C", "C", "C", "C", "C", "C", "C", "C", "C", "C", "C", "C", "C", "C", "C", "C", "C", "C", "C", "C", "C", "C", "C", "C", "C", "C", "C", "C", "C", "C", "C", "C", "C", "C", "C", "C", "C", "C", "C", "C", "C", "C", "C", "C", "C", "C", "C", "C", "C", "C", "C", "C", "C", "C", "C", "C", "C", "C", "C", "C", "C", "C", "C", "C", "C", "C", "C", "C", "C", "C", "C", "C", "C", "C", "C", "C", "C", "C", "C", "C", "C", "C", "C", "C", "C", "C", "C", "C", "C", "C", "C", "C", "C", "C", "C", "C", "C", "C", "C", "C", "C", "C", "C", "C", "C", "C", "C", "C", "C", "C", "C", "C", "C", "C", "C", "C", "C", "C", "C", "C", "C", "C", "C", "C", "C", "C", "C", "C", "V", "V", "V", "V", "V", "Rh", "Rh", "Rh", "Rh", "V", "V", "V", "V", "Rh", "Rh", "Rh", "Rh", "V", "V", "V", "V", "Rh", "Rh", "Rh", "Rh"], "cartesian_positions_angstrom": [[-6.924, 1.55, -13.261], [-4.503, -0.638, -13.255], [-2.416, 0.858, -13.328], [-0.168, 2.263, -13.321], [-0.19, 0.121, -12.102], [-2.474, 2.988, -12.065], [-6.609, -0.628, -11.796], [-4.805, 1.482, -11.781], [-6.948, 1.538, -10.297], [-4.225, -0.64, -10.262], [-2.593, 1.365, -10.195], [-8.576, -0.616, -10.153], [-1.206, 3.627, -10.108], [-6.297, 0.729, -8.48], [-3.782, 0.709, -8.482], [-5.039, 2.906, -8.479], [-2.528, 2.888, -8.481], [-7.545, -1.458, -8.464], [-1.256, 0.714, -8.462], [-8.805, 0.716, -8.444], [-5.04, 1.45, -8.007], [-6.288, -0.72, -8.0], [-3.781, -0.741, -7.986], [-2.524, 1.437, -7.987], [-7.549, 1.45, -7.968], [-8.81, -0.742, -7.968], [-1.26, 3.612, -7.962], [-5.03, 1.443, -6.43], [-3.773, -0.735, -6.416], [-2.521, 1.443, -6.419], [-6.286, -0.729, -6.427], [-7.536, 1.453, -6.405], [-8.814, -0.729, -6.408], [-1.253, 3.632, -6.407], [-5.029, -0.009, -5.911], [-1.265, 2.18, -5.903], [-2.515, -0.008, -5.906], [-3.779, 2.172, -5.913], [-6.278, 2.18, -5.912], [-7.544, -0.008, -5.911], [-8.8, -2.184, -5.906], [-5.035, -0.003, -4.36], [-1.25, 2.172, -4.359], [-2.518, -0.007, -4.359], [-6.292, 2.176, -4.369], [-3.773, 2.176, -4.367], [0.008, -0.001, -4.366], [-7.549, -0.001, -4.37], [-5.035, 2.898, -3.852], [-2.512, 2.896, -3.852], [-3.774, 0.724, -3.85], [-8.803, 0.727, -3.852], [-1.254, 0.72, -3.851], [-6.293, 0.724, -3.848], [-7.547, -1.451, -3.852], [-5.036, 2.907, -2.313], [-2.518, 2.907, -2.313], [-3.777, 0.727, -2.313], [-8.812, 0.727, -2.313], [-1.259, 0.727, -2.313], [-6.294, 0.727, -2.313], [-7.553, -1.454, -2.313], [-3.777, -0.727, -1.799], [-1.259, 3.634, -1.799], [-2.518, 1.454, -1.799], [-7.553, 1.454, -1.799], [0.0, 1.454, -1.799], [-5.036, 1.454, -1.799], [-6.294, -0.727, -1.799], [-3.777, -0.727, -0.257], [-1.259, 3.634, -0.257], [-2.518, 1.454, -0.257], [-7.553, 1.454, -0.257], [0.0, 1.454, -0.257], [-5.036, 1.454, -0.257], [-6.294, -0.727, -0.257], [-2.518, 0.0, 0.257], [0.0, 4.361, 0.257], [-1.259, 2.18, 0.257], [-6.294, 2.18, 0.257], [-7.553, 0.0, 0.257], [-3.777, 2.18, 0.257], [-5.036, 0.0, 0.257], [-2.518, 0.0, 1.799], [0.0, 4.361, 1.799], [-1.259, 2.18, 1.799], [-6.294, 2.18, 1.799], [-7.553, 0.0, 1.799], [-3.777, 2.18, 1.799], [-5.036, 0.0, 1.799], [-1.259, 0.727, 2.313], [-7.553, -1.454, 2.313], [-8.812, 0.727, 2.313], [-5.036, 2.907, 2.313], [-6.294, 0.727, 2.313], [-2.518, 2.907, 2.313], [-3.777, 0.727, 2.313], [-1.261, 0.734, 3.855], [-7.552, -1.451, 3.85], [-8.811, 0.728, 3.854], [-5.034, 2.907, 3.851], [-6.292, 0.726, 3.846], [-2.519, 2.913, 3.851], [-3.779, 0.734, 3.853], [-1.259, 3.637, 4.362], [-2.522, 1.462, 4.364], [-3.778, -0.723, 4.362], [-7.547, 1.454, 4.36], [-6.291, -0.726, 4.361], [-5.04, 1.455, 4.361], [0.004, 1.456, 4.367], [-1.26, 3.638, 5.901], [-2.522, 1.461, 5.901], [-3.777, -0.718, 5.9], [-7.548, 1.455, 5.903], [-6.298, -0.726, 5.9], [-5.036, 1.455, 5.898], [-8.809, -0.722, 5.906], [-2.516, 0.007, 6.408], [-1.257, 2.182, 6.411], [-8.809, 2.182, 6.41], [-7.55, 0.002, 6.416], [-5.041, 0.0, 6.412], [-3.782, 2.188, 6.412], [-6.29, 2.184, 6.416], [-2.522, 0.004, 7.952], [-8.807, 2.181, 7.956], [-3.788, 2.18, 7.956], [-1.262, 2.179, 7.957], [-7.552, 0.005, 7.962], [-5.045, 0.004, 7.956], [-6.29, 2.182, 7.962], [-1.255, 0.727, 8.456], [-2.524, 2.908, 8.456], [-8.814, 0.731, 8.462], [-3.786, 0.724, 8.455], [-7.55, -1.452, 8.464], [-5.038, 2.914, 8.471], [-6.298, 0.731, 8.475], [-1.26, 0.74, 10.018], [-3.787, 0.727, 10.02], [-2.525, 2.92, 10.021], [-8.809, 0.741, 10.039], [-7.545, -1.446, 10.041], [-5.042, 2.9, 10.047], [-6.293, 0.721, 10.055], [-2.531, 1.46, 10.494], [-1.265, 3.641, 10.514], [-3.788, -0.724, 10.514], [-5.042, 1.446, 10.525], [-6.289, -0.73, 10.536], [-8.803, -0.712, 10.525], [-7.546, 1.464, 10.531], [-1.299, 0.744, 12.158], [-2.729, 2.811, 12.2], [-8.728, 0.822, 12.248], [-7.084, -1.537, 12.32], [-4.316, 0.648, 12.325], [-6.497, 0.707, 13.827], [-4.701, 2.829, 13.839], [-8.822, -0.814, 14.117], [-2.284, -0.133, 14.162], [-2.325, 2.09, 15.371], [-0.068, 3.498, 15.383], [-4.374, 0.637, 15.291], [-6.791, -1.537, 15.309], [-4.639, 2.777, 16.736], [-2.288, -0.127, 16.831], [-6.531, 0.666, 16.735], [-0.065, 1.371, 16.798], [-4.35, 0.617, 18.159], [-2.317, 2.092, 18.172], [-6.82, -1.537, 18.175], [-0.045, 3.525, 18.175], [-4.63, 2.771, 19.606], [-2.29, -0.114, 19.546], [-6.522, 0.66, 19.604], [-0.065, 1.381, 19.516]]}, "structure_relaxed_in_r2scan": {"lattice_angstrom": [[0.0, 4.361, 0.0], [-8.812, -2.18, 0.0], [0.32, 1.05, 34.32]], "species": ["V", "V", "V", "V", "Rh", "Rh", "Rh", "Rh", "V", "V", "V", "V", "V", "C", "C", "C", "C", "C", "C", "C", "C", "C", "C", "C", "C", "C", "C", "C", "C", "C", "C", "C", "C", "C", "C", "C", "C", "C", "C", "C", "C", "C", "C", "C", "C", "C", "C", "C", "C", "C", "C", "C", "C", "C", "C", "C", "C", "C", "C", "C", "C", "C", "C", "C", "C", "C", "C", "C", "C", "C", "C", "C", "C", "C", "C", "C", "C", "C", "C", "C", "C", "C", "C", "C", "C", "C", "C", "C", "C", "C", "C", "C", "C", "C", "C", "C", "C", "C", "C", "C", "C", "C", "C", "C", "C", "C", "C", "C", "C", "C", "C", "C", "C", "C", "C", "C", "C", "C", "C", "C", "C", "C", "C", "C", "C", "C", "C", "C", "C", "C", "C", "C", "C", "C", "C", "C", "C", "C", "C", "C", "C", "C", "C", "C", "C", "C", "C", "C", "C", "C", "C", "C", "C", "V", "V", "V", "V", "V", "Rh", "Rh", "Rh", "Rh", "V", "V", "V", "V", "Rh", "Rh", "Rh", "Rh", "V", "V", "V", "V", "Rh", "Rh", "Rh", "Rh"], "cartesian_positions_angstrom": [[-7.049, 1.625, -13.266], [-4.6, -0.523, -13.319], [-2.477, 1.059, -13.376], [-0.268, 2.377, -13.325], [-0.307, 0.259, -12.083], [-2.583, 3.189, -12.08], [-6.686, -0.568, -11.879], [-4.804, 1.554, -11.879], [-7.017, 1.478, -10.371], [-4.306, -0.575, -10.287], [-2.628, 1.342, -10.297], [-8.516, -0.624, -10.141], [-1.237, 3.586, -10.105], [-6.304, 0.736, -8.495], [-3.787, 0.719, -8.503], [-5.038, 2.92, -8.489], [-2.544, 2.886, -8.496], [-7.539, -1.464, -8.467], [-1.258, 0.723, -8.499], [-8.794, 0.725, -8.452], [-5.041, 1.462, -8.03], [-6.292, -0.716, -8.009], [-3.786, -0.733, -7.976], [-2.53, 1.441, -7.99], [-7.545, 1.454, -7.958], [-8.809, -0.738, -7.963], [-1.262, 3.619, -7.97], [-5.035, 1.456, -6.44], [-3.776, -0.727, -6.419], [-2.519, 1.447, -6.423], [-6.292, -0.724, -6.432], [-7.549, 1.456, -6.409], [-8.811, -0.732, -6.409], [-1.263, 3.629, -6.413], [-5.036, 0.002, -5.921], [-1.262, 2.174, -5.913], [-2.521, -0.003, -5.911], [-3.779, 2.178, -5.92], [-6.289, 2.185, -5.918], [-7.548, -0.001, -5.91], [-8.81, -2.185, -5.908], [-5.038, 0.003, -4.371], [-1.261, 2.181, -4.365], [-2.518, 0.001, -4.365], [-6.294, 2.182, -4.372], [-3.778, 2.18, -4.371], [-0.002, 0.001, -4.364], [-7.553, 0.0, -4.366], [-5.037, 2.908, -3.857], [-2.52, 2.908, -3.856], [-3.779, 0.728, -3.856], [-8.813, 0.728, -3.855], [-1.26, 0.727, -3.854], [-6.296, 0.73, -3.856], [-7.553, -1.452, -3.855], [-5.036, 2.907, -2.313], [-2.518, 2.907, -2.313], [-3.777, 0.727, -2.313], [-8.812, 0.727, -2.313], [-1.259, 0.727, -2.313], [-6.294, 0.727, -2.313], [-7.553, -1.454, -2.313], [-3.777, -0.727, -1.799], [-1.259, 3.634, -1.799], [-2.518, 1.454, -1.799], [-7.553, 1.454, -1.799], [0.0, 1.454, -1.799], [-5.036, 1.454, -1.799], [-6.294, -0.727, -1.799], [-3.777, -0.727, -0.257], [-1.259, 3.634, -0.257], [-2.518, 1.454, -0.257], [-7.553, 1.454, -0.257], [0.0, 1.454, -0.257], [-5.036, 1.454, -0.257], [-6.294, -0.727, -0.257], [-2.518, 0.0, 0.257], [0.0, 4.361, 0.257], [-1.259, 2.18, 0.257], [-6.294, 2.18, 0.257], [-7.553, 0.0, 0.257], [-3.777, 2.18, 0.257], [-5.036, 0.0, 0.257], [-2.518, 0.0, 1.799], [0.0, 4.361, 1.799], [-1.259, 2.18, 1.799], [-6.294, 2.18, 1.799], [-7.553, 0.0, 1.799], [-3.777, 2.18, 1.799], [-5.036, 0.0, 1.799], [-1.259, 0.727, 2.313], [-7.553, -1.454, 2.313], [-8.812, 0.727, 2.313], [-5.036, 2.907, 2.313], [-6.294, 0.727, 2.313], [-2.518, 2.907, 2.313], [-3.777, 0.727, 2.313], [-1.26, 0.728, 3.855], [-7.552, -1.454, 3.855], [-8.812, 0.728, 3.856], [-5.037, 2.906, 3.855], [-6.293, 0.725, 3.854], [-2.518, 2.908, 3.854], [-3.778, 0.727, 3.856], [-1.26, 3.634, 4.368], [-2.519, 1.455, 4.368], [-3.778, -0.727, 4.367], [-7.551, 1.453, 4.368], [-6.294, -0.727, 4.369], [-5.037, 1.453, 4.369], [0.001, 1.454, 4.368], [-1.258, 3.636, 5.91], [-2.517, 1.456, 5.911], [-3.778, -0.728, 5.91], [-7.553, 1.453, 5.912], [-6.295, -0.728, 5.912], [-5.037, 1.452, 5.912], [-8.81, -0.726, 5.912], [-2.517, 0.001, 6.419], [-1.257, 2.182, 6.421], [-8.812, 2.181, 6.422], [-7.552, 0.001, 6.427], [-5.039, -0.003, 6.426], [-3.778, 2.18, 6.422], [-6.295, 2.179, 6.427], [-2.52, 0.003, 7.964], [-8.808, 2.181, 7.967], [-3.782, 2.18, 7.966], [-1.257, 2.186, 7.97], [-7.549, 0.002, 7.976], [-5.04, -0.005, 7.973], [-6.294, 2.177, 7.976], [-1.254, 0.73, 8.468], [-2.52, 2.912, 8.465], [-8.81, 0.731, 8.477], [-3.781, 0.724, 8.466], [-7.554, -1.454, 8.476], [-5.038, 2.902, 8.488], [-6.293, 0.725, 8.498], [-1.257, 0.741, 10.025], [-3.784, 0.725, 10.015], [-2.524, 2.918, 10.019], [-8.801, 0.74, 10.044], [-7.545, -1.448, 10.032], [-5.04, 2.897, 10.065], [-6.29, 0.716, 10.087], [-2.537, 1.456, 10.509], [-1.262, 3.637, 10.554], [-3.793, -0.717, 10.524], [-5.026, 1.444, 10.547], [-6.295, -0.741, 10.546], [-8.787, -0.705, 10.55], [-7.543, 1.461, 10.557], [-1.278, 0.775, 12.16], [-2.806, 2.809, 12.198], [-8.704, 0.84, 12.35], [-7.032, -1.602, 12.342], [-4.299, 0.712, 12.418], [-6.526, 0.637, 13.932], [-4.644, 2.758, 13.933], [-8.75, -0.998, 14.137], [-2.214, -0.248, 14.142], [-2.253, 1.996, 15.384], [-0.043, 3.314, 15.431], [-4.285, 0.566, 15.323], [-6.731, -1.648, 15.37], [-4.578, 2.699, 16.775], [-2.223, -0.209, 16.818], [-6.472, 0.56, 16.79], [0.006, 1.238, 16.832], [-4.248, 0.535, 18.159], [-2.211, 2.035, 18.178], [-6.768, -1.652, 18.219], [0.007, 3.388, 18.2], [-4.545, 2.683, 19.586], [-2.21, -0.176, 19.545], [-6.439, 0.544, 19.601], [0.019, 1.271, 19.56]]}}], "notes_on_the_results": {"notes": ["the search could add or remove atoms at the chemical potentials given, as if from a reservoir, and the interface energy includes what that gained; had the two crystals been their only source, with pure elements left over, the same cells would give 3.69 J/m², or less if those elements reacted in turn"]}, "run_times": ["structure search with the learned potential PET-MAD, 6 runs (178 to 237 atoms): 1,240 to 1,616 s each on 16 vCPUs (AMD EPYC).", "r²SCAN relaxation in our DFT code, 2 runs (178 to 237 atoms): 411 to 544 s each on 16 vCPUs (AMD EPYC).", "r²SCAN single point in our DFT code (237 atoms): 1,110 s on 16 vCPUs (AMD EPYC).", "r²SCAN single point in our DFT code (178 atoms): 166 s on 16 vCPUs (Intel Xeon)."]}